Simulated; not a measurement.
{"formula": "Ti2S3", "space_group": "R-3", "property": "Bader charges", "method": {"name": "r²SCAN, with Bader's analysis of the density", "program": "our DFT code", "known_error": "In our tests on over 100 crystals, our DFT code's and VASP's mean charges of an element differed by 0.01 e in the median, and by about 0.3 e at most, in perchlorates, where our DFT code's match a calculation with all the electrons."}, "notes": ["Sites are numbered by element in the order of the structure's list, and are given only where an element's atoms differ by 0.05 e or more.", "A Bader charge is not an oxidation state: in a salt it's usually smaller, and in an alloy it also counts how the atoms share the space.", "Our own script averages the atoms' charges, and gives any maximum of the density on a bond between two like atoms of a non-metal or metalloid to those atoms.", "Electrons between the atoms, as in an electride, count as an atom's unless the density has a maximum there.", "The remaining notes are on the crystal's structure and ground state.", "The crystal lies 17 meV per atom above another structure of this formula, one built by analogy with a form of Hf₂Se₃, in space group Cc."], "values": {"mean_charges_e": {"Ti": 1.69, "S": -1.13}, "charges_of_unlike_sites_e": {"Ti1": 1.67, "Ti2": 1.73, "Ti3": 1.69}, "mean_basin_volumes_Å3": {"Ti": 9.3, "S": 23.3}}, "structure": {"cell": {"a": 5.947, "c": 17.326}, "sites": [["Ti", "3a", 0, 0, 0], ["Ti", "3b", 0, 0, 0.5], ["Ti", "6c", 0, 0, 0.1663], ["S", "18f", -0.0005, 0.331, 0.4163]], "relaxed_in": "r²SCAN", "starting_structure": "a calculated one from the Alexandria database"}, "ground_state": {"method": "r²SCAN", "program": "our DFT code", "energy_above_hull_meV_per_atom": 17, "magnetic_order": "none"}, "run_times": {"this_property": ["Our DFT code, r²SCAN single point with Bader charges (10 atoms, 648 k-points): 9 s on 16 vCPUs (AMD EPYC)."]}}